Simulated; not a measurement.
{"material": "amorphous SiO₂/largely crystalline HfO₂ with an oxide layer of La, at 3.6×10¹⁴ cations/cm²", "family": "thinner and thicker dipole layers between amorphous silica and largely crystalline hafnia", "design": {"dopant": "La", "codopant": null, "share": 50, "cations": 4}, "added_cations_1e14_per_cm2": {"La": 3.63}, "method": "Learned potentials made this structure. NEP89 quenched the two films, and PET-MAD relaxed them, and then, with every mass set to 25 u, melted the middle of the stack at 5000 K, held it at 3200 K for 4.5 ps, cooled it to 1400 K in 9 ps and then to 100 K, and relaxed it. r²SCAN at 500 eV (PAW, Γ point, dipole correction) then relaxed it for up to 12 steps, towards 0.12 eV/Å. Atoms tagged 0 stayed where the potentials put them, and those tagged 2 moved as one body. The undoped stacks' and crystalline oxides' values were calculated beforehand in the DFT code, with the same PAW files. A threshold shift is the vacuum step of a blank, which is the same stack with a layer of HfO₂, less this stack's. The blank's layer has as many cations as this one. What HSE06 adds to the blank is taken from a blank with eight. No cell was tested for whether bonds still join the silica to the hafnia.", "check_against_measurements": "At this dose the method failed its check. With La, Al and Y, mean shifts from the blank were 0.165 V off, where predicting no shift gives 0.166, though the three came out in the measured order. From the stack with no layer, which wasn't the check's zero, they were 0.05 V off. The measured values were interpolated or scaled from other doses, and the other elements and quantities are unchecked at this one. Measured with La alone, in other stacks: −55 mV for each 10¹⁴/cm² (Suarez-Segovia et al., IEEE Electron Device Letters), and −0.35 V from a cap of unknown dose (Sato et al., VLSI Symposium 2008).", "limits": "There is no silicon channel, gate metal or fixed charge, and the layer was put at the interface by hand. The potentials have no explicit long-range electrostatics. PET-MAD's energies favour large dipoles more than r²SCAN's do, so it probably exaggerates differences between layers. The slab's free faces can set its gap. The melt's height is fixed by an assumed volume for each oxide, which the added thickness mostly repeats.", "note": "This is one small glass. Its step scatters from glass to glass by 0.6 to 1.2 V, depending on the layer, so only the mean of many is a prediction. A state's shares are as the DFT code divides it among the atoms, and another division would give other shares.", "zero_of_the_shifts": "The blank only adds HfO₂ to HfO₂, which should shift nothing, yet its vacuum step lies 0.21 ± 0.05 V from that of the stack with no layer, for an unknown cause. So the zero of these shifts is unsure by about that much, and those from the blank were mostly more negative than the measured ones.", "threshold_shift_of_all_cells_V": {"mean": -0.358, "standard_error": 0.069, "cells": 128, "mean_from_the_stack_with_no_layer": -0.145}, "r2SCAN": {"vacuum_step_hafnia_less_silica_eV": -0.616, "slab_gap_eV": 3.964, "highest_filled_state_shares": {"O": 0.95, "Si": 0.0, "Hf": 0.04, "La": 0.01}, "lowest_empty_state_shares": {"O": 0.45, "Si": 0.0, "Hf": 0.54, "La": 0.01}, "threshold_shift_V": -0.713, "largest_force_left_eV_per_angstrom": 0.099, "dopants": {"La": {"effective_coordination_number": 5.91, "oxygen_bond_angstrom": 2.466, "share_of_its_oxygens_on_Si": 0.32, "share_of_its_oxygens_on_Hf": 0.82}}, "Si_O_Si_bridges": 44, "oxygens_on_one_Si": 9, "O_O_bonds": 0}, "structure_from_the_learned_potentials": {"cell_angstrom": [10.5, 10.5, 28.0], "elements": "O Si O O Si O O O Si O O O Si Si O O Si O O Si Si Si O O O O O O O Si Si O O Si O Si Si O Si O O O O O O O Si O O Si O Si O Si O Si O O O Si O O O Si O O Si Si O O O O O O Hf O O Hf O Hf O Hf O O Hf O O O O O O Hf O O Hf Hf O O Hf O Hf O O O O O O Hf Hf Hf O Hf O Hf Hf O Hf O O O O Hf O O O Hf Hf O O Hf O O O Hf O O Hf O O O Hf O O O La O La O O La O La O O", "tags": "1110100111100111100000000110110111001101000010001111101001101001000010112221222212112121221121211111221121111122211211221122122112221211122212211111111111", "positions_angstrom": [[0.502, 8.304, 12.674], [6.846, 7.609, 13.926], [5.93, 6.087, 9.253], [5.727, 4.44, 7.422], [6.038, 8.381, 11.085], [9.86, 3.636, 6.022], [4.069, 10.345, 7.76], [7.502, 8.017, 10.459], [0.059, 9.705, 11.978], [7.038, 3.9, 9.85], [6.054, 7.62, 12.499], [3.89, 1.062, 5.418], [5.192, 7.603, 6.206], [5.951, 1.074, 11.213], [0.998, 4.45, 9.863], [3.146, 5.939, 9.365], [1.507, 5.974, 9.463], [2.062, 2.992, 5.771], [9.553, 6.292, 6.18], [6.739, 4.906, 8.579], [4.602, 10.347, 6.215], [10.162, 10.208, 6.648], [0.714, 2.523, 7.958], [4.682, 3.587, 5.334], [3.867, 2.398, 7.677], [7.081, 5.999, 14.308], [1.63, 0.009, 11.919], [0.279, 1.008, 5.85], [8.849, 2.208, 9.025], [8.599, 8.724, 9.516], [3.622, 2.554, 6.057], [1.029, 6.854, 10.744], [8.228, 8.428, 13.931], [2.846, 5.21, 14.11], [6.201, 0.14, 6.383], [4.479, 6.776, 9.05], [0.865, 6.622, 12.493], [0.39, 1.32, 10.382], [4.22, 1.172, 8.702], [3.008, 1.207, 9.874], [7.399, 4.626, 5.446], [4.439, 8.884, 5.508], [8.222, 4.952, 7.893], [5.248, 6.187, 5.411], [5.501, 1.348, 9.64], [1.017, 6.368, 7.887], [5.783, 4.693, 5.829], [9.318, 7.638, 8.516], [0.123, 6.544, 14.085], [0.438, 3.886, 11.279], [3.528, 1.922, 14.912], [1.873, 1.335, 10.982], [9.919, 0.052, 13.209], [8.778, 4.847, 6.346], [5.965, 9.974, 11.4], [7.301, 9.563, 6.886], [8.658, 9.953, 6.107], [0.164, 5.06, 12.333], [2.4, 6.167, 12.878], [10.303, 7.266, 7.271], [7.464, 1.676, 11.251], [10.142, 0.188, 8.202], [4.367, 7.405, 7.576], [8.145, 2.823, 10.338], [7.586, 9.566, 8.488], [0.325, 8.695, 6.617], [10.347, 1.604, 8.969], [0.586, 2.57, 6.343], [9.399, 3.35, 11.23], [6.732, 8.081, 6.483], [9.667, 9.424, 10.61], [4.744, 7.979, 10.164], [8.777, 9.409, 20.652], [5.278, 6.686, 20.851], [1.779, 8.161, 22.237], [10.313, 2.62, 19.035], [3.52, 1.765, 22.661], [0.025, 0.324, 21.131], [5.271, 4.157, 20.654], [0.025, 5.573, 21.138], [6.379, 9.829, 17.381], [5.28, 8.16, 22.241], [0.038, 10.132, 18.635], [2.224, 7.936, 17.808], [7.026, 0.322, 21.138], [7.28, 3.08, 14.189], [7.024, 1.762, 22.666], [7.222, 0.758, 19.122], [0.028, 9.456, 22.604], [1.776, 6.686, 20.849], [9.413, 6.832, 16.295], [8.507, 9.824, 18.112], [1.775, 1.437, 20.845], [1.121, 9.538, 15.673], [8.772, 2.909, 22.242], [5.316, 2.769, 14.201], [5.91, 1.418, 15.744], [1.948, 3.974, 14.619], [1.723, 9.908, 17.579], [5.581, 6.216, 17.289], [1.772, 2.908, 22.238], [7.031, 9.456, 22.614], [4.401, 4.641, 13.763], [8.805, 1.507, 17.292], [3.528, 7.016, 22.661], [10.482, 5.997, 19.003], [4.023, 2.687, 18.12], [5.5, 1.129, 17.66], [10.002, 8.296, 14.973], [10.492, 2.827, 17.122], [0.024, 1.762, 22.662], [3.526, 5.573, 21.136], [8.777, 6.687, 20.85], [1.831, 6.073, 18.262], [3.028, 3.142, 16.437], [8.775, 1.439, 20.848], [8.329, 2.619, 18.989], [3.729, 10.381, 18.156], [3.53, 9.459, 22.612], [0.029, 7.014, 22.665], [1.518, 4.349, 17.228], [8.712, 6.19, 18.069], [5.283, 9.407, 20.656], [5.276, 1.435, 20.852], [8.969, 4.256, 17.215], [8.779, 8.16, 22.238], [7.025, 5.572, 21.139], [3.596, 5.561, 18.999], [4.91, 4.038, 16.193], [3.525, 0.323, 21.135], [7.016, 4.205, 22.615], [1.782, 9.408, 20.651], [3.202, 6.164, 15.41], [5.272, 2.91, 22.24], [7.104, 5.268, 19.066], [5.704, 7.935, 15.039], [5.313, 4.433, 18.343], [8.766, 4.159, 20.657], [7.03, 7.012, 22.666], [1.772, 4.157, 20.655], [5.204, 5.984, 15.363], [0.018, 4.204, 22.611], [3.521, 4.208, 22.612], [5.144, 1.772, 12.425], [1.382, 1.232, 14.292], [1.625, 1.576, 16.772], [5.171, 8.273, 18.342], [6.54, 2.888, 18.091], [8.979, 9.591, 16.217], [8.14, 0.958, 14.935], [1.608, 2.758, 11.833], [9.122, 4.757, 14.585], [10.033, 2.481, 15.063], [7.855, 7.957, 18.446]]}, "structure_after_r2SCAN": {"cell_angstrom": [10.5, 10.5, 28.0], "elements": "O Si O O Si O O O Si O O O Si Si O O Si O O Si Si Si O O O O O O O Si Si O O Si O Si Si O Si O O O O O O O Si O O Si O Si O Si O Si O O O Si O O O Si O O Si Si O O O O O O Hf O O Hf O Hf O Hf O O Hf O O O O O O Hf O O Hf Hf O O Hf O Hf O O O O O O Hf Hf Hf O Hf O Hf Hf O Hf O O O O Hf O O O Hf Hf O O Hf O O O Hf O O Hf O O O Hf O O O La O La O O La O La O O", "tags": "1110100111100111100000000110110111001101000010001111101001101001000010112221222212112121221121211111221121111122211211221122122112221211122212211111111111", "positions_angstrom": [[0.561, 8.317, 12.581], [6.893, 7.668, 13.838], [5.935, 6.095, 9.241], [5.727, 4.44, 7.422], [6.026, 8.398, 11.046], [9.86, 3.636, 6.022], [4.069, 10.345, 7.76], [7.495, 8.009, 10.446], [0.106, 9.708, 11.897], [7.053, 3.912, 9.857], [6.005, 7.664, 12.467], [3.89, 1.062, 5.418], [5.192, 7.603, 6.206], [5.975, 1.088, 11.139], [1.024, 4.435, 9.817], [3.157, 5.921, 9.348], [1.523, 5.959, 9.429], [2.062, 2.992, 5.771], [9.553, 6.292, 6.18], [6.739, 4.906, 8.579], [4.602, 10.347, 6.215], [10.162, 10.208, 6.648], [0.714, 2.523, 7.958], [4.682, 3.587, 5.334], [3.867, 2.398, 7.677], [7.132, 6.054, 14.176], [1.684, -0.016, 11.841], [0.279, 1.008, 5.85], [8.856, 2.219, 9.005], [8.593, 8.718, 9.508], [3.622, 2.554, 6.057], [1.016, 6.866, 10.668], [8.275, 8.466, 13.764], [2.916, 5.238, 13.956], [6.201, 0.14, 6.383], [4.479, 6.776, 9.05], [0.919, 6.635, 12.412], [0.4, 1.31, 10.373], [4.22, 1.172, 8.702], [3.023, 1.198, 9.847], [7.399, 4.626, 5.446], [4.439, 8.884, 5.508], [8.222, 4.952, 7.893], [5.248, 6.187, 5.411], [5.537, 1.367, 9.573], [1.017, 6.368, 7.887], [5.783, 4.693, 5.829], [9.318, 7.638, 8.516], [0.205, 6.571, 13.985], [0.48, 3.878, 11.237], [3.609, 1.959, 14.764], [1.896, 1.334, 10.948], [9.978, 0.028, 13.141], [8.778, 4.847, 6.346], [5.971, 9.994, 11.329], [7.301, 9.563, 6.886], [8.658, 9.953, 6.107], [0.221, 5.071, 12.259], [2.469, 6.208, 12.736], [10.303, 7.266, 7.271], [7.499, 1.655, 11.206], [10.142, 0.188, 8.202], [4.367, 7.405, 7.576], [8.166, 2.833, 10.327], [7.586, 9.566, 8.488], [0.325, 8.695, 6.617], [10.347, 1.604, 8.969], [0.586, 2.57, 6.343], [9.439, 3.34, 11.208], [6.732, 8.081, 6.483], [9.673, 9.428, 10.566], [4.73, 7.995, 10.135], [8.883, 9.441, 20.385], [5.384, 6.718, 20.584], [1.885, 8.193, 21.97], [10.405, 2.68, 18.809], [3.626, 1.797, 22.394], [0.131, 0.356, 20.864], [5.377, 4.189, 20.388], [0.131, 5.605, 20.871], [6.477, 9.893, 17.146], [5.386, 8.192, 21.975], [0.123, 10.187, 18.446], [2.382, 8.021, 17.604], [7.132, 0.354, 20.871], [7.346, 3.147, 13.974], [7.13, 1.794, 22.399], [7.308, 0.809, 18.877], [0.134, 9.488, 22.337], [1.882, 6.718, 20.582], [9.5, 6.93, 16.127], [8.581, 9.86, 17.91], [1.881, 1.469, 20.578], [1.215, 9.595, 15.528], [8.878, 2.941, 21.975], [5.389, 2.83, 14.072], [6.002, 1.475, 15.55], [2.038, 3.993, 14.447], [1.834, 9.977, 17.439], [5.693, 6.224, 17.093], [1.878, 2.94, 21.972], [7.137, 9.488, 22.348], [4.471, 4.708, 13.584], [8.906, 1.556, 17.073], [3.634, 7.048, 22.394], [10.604, 6.073, 18.751], [4.125, 2.733, 17.933], [5.597, 1.174, 17.477], [10.079, 8.378, 14.792], [10.592, 2.888, 16.91], [0.13, 1.793, 22.395], [3.632, 5.605, 20.869], [8.883, 6.719, 20.583], [1.942, 6.146, 17.995], [3.111, 3.182, 16.278], [8.881, 1.471, 20.582], [8.423, 2.676, 18.746], [3.828, 10.463, 18.02], [3.636, 9.49, 22.346], [0.135, 7.046, 22.398], [1.607, 4.393, 17.021], [8.816, 6.248, 17.862], [5.389, 9.439, 20.389], [5.382, 1.467, 20.585], [9.063, 4.318, 16.975], [8.885, 8.192, 21.972], [7.131, 5.604, 20.872], [3.688, 5.608, 18.736], [5.0, 4.07, 15.98], [3.631, 0.355, 20.868], [7.122, 4.236, 22.349], [1.888, 9.44, 20.385], [3.246, 6.184, 15.28], [5.378, 2.942, 21.974], [7.228, 5.282, 18.821], [5.784, 7.993, 14.989], [5.421, 4.462, 18.137], [8.872, 4.191, 20.391], [7.136, 7.044, 22.4], [1.878, 4.189, 20.388], [5.258, 6.029, 15.194], [0.124, 4.236, 22.345], [3.627, 4.24, 22.346], [5.143, 1.811, 12.302], [1.491, 1.207, 14.196], [1.723, 1.615, 16.623], [5.264, 8.312, 18.065], [6.641, 2.931, 17.838], [9.067, 9.643, 16.024], [8.224, 1.021, 14.755], [1.656, 2.758, 11.773], [9.162, 4.778, 14.418], [10.13, 2.517, 14.863], [7.915, 8.0, 18.228]]}, "run_times": ["melt and quench of 2 cells with the learned potential PET-MAD, 64 runs (154 atoms): 1,943 to 4,357 s each on 4 vCPUs (AMD EPYC, Intel Xeon).", "r²SCAN relaxation, 128 runs (154 atoms): 103 to 865 s each on 16 vCPUs (AMD EPYC, Intel Xeon).", "HSE06 single point, 4 runs (154 atoms): 361 to 417 s each on 16 vCPUs (AMD EPYC)."]}